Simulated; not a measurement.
{"defect": "interstitial N", "stack": "orthorhombic Hf₀.₅Zr₀.₅O₂ between TiN(111) electrodes with 5.6 more O per nm²", "series": ["Interstitial N, in a stack of orthorhombic Hf₀.₅Zr₀.₅O₂ between TiN(111) electrodes with 5.6 more O per nm², by its depth", "Interstitials at interface 2, in a stack of orthorhombic Hf₀.₅Zr₀.₅O₂ between TiN(111) electrodes with 5.6 more O per nm², by the element", "Interstitial N at the interface, for orthorhombic Hf₀.₅Zr₀.₅O₂ between electrodes, by the electrode"], "model": "The clean cell has 374 atoms and an area of 160 Å², with sides of 15.2 and 10.5 Å. It repeats the electrode and the oxide with no vacuum, so it's a shorted capacitor with two interfaces, whose outer planes of metal are 18.1 Å apart. The electrode is 7 atomic planes of rock-salt TiN(111), ending in Ti. It's strained by +1.6% and +1.3% in the plane, to fit the oxide, which has r²SCAN's lattice. The oxide has 9 O atoms beyond its formula for each interface. Its interior is polarised across the layers, from interface 2 towards interface 1, and its planes of Hf and Zr alternate. From interface 1 to 2, its planes of 12 cations have 20, 24, 25, 24, 24, 24 and 21 O atoms before, between and after them. The oxide's first layer at interface 1 is polarised the other way, which makes a head-to-head wall about 5 Å in, with an extra O atom. The learned potential PET-MAD annealed its faces from 2200 K, with springs that kept the electrode whole and the layers from mixing. r²SCAN took the lowest of 3 such stacks, tried 14 local disturbances on it (none of the last round lowered it by over 0.06 eV), and relaxed its atoms and period. It is one model, and a real interface has many structures. The Zr atoms at the head-to-head wall can trap electrons, which then count in the charge state of a defect beside them.", "method": "Plane-wave PAW DFT, with waves that fade out about a cutoff of 510 eV and end at 561, a shifted 2×2×1 k-mesh and 0.2 eV of Gaussian smearing, extrapolated to none. The meta-GGA r²SCAN relaxed all the atoms. The screened hybrid HSE06, the meta-GGA LAK and the GGA PBEsol are single points on its structures. Each functional's last run had a search for lower electronic states, and a free spin unless a note says otherwise. A hybrid gives the oxide the widest gap of these, and is the least suited to the metal. The learned potential PET-MAD tried it in 14 voids of this region, and relaxed 26 more starts around the best. r²SCAN relaxed 2 of the resulting forms. Before r²SCAN's lowest form was chosen, another learned potential relaxed 64 distortions of the best so far, which gave no new form to try. The lattice is the clean stack's. Every formation energy includes r²SCAN's step to a 4×4×1 mesh, which is −0.00 eV. The oxide's band edges are its bulk's in the same functional, lined up by the potential at its inner atoms. The cell is neutral, so any charge on the defect comes from the electrodes, whose Fermi level sets it. Every value is for this cell's 6.3 × 10¹³ defects per cm², with no correction to a lone defect. Inside the oxide that density favours smaller charges, lowers a positive defect's levels and raises a negative one's. No value has vibrations or temperature.", "known_errors": "Against 10 measured barriers for electrons, in stacks with stoichiometric interfaces, HSE06 was 1.34 eV off on average (42% of their size), mostly too low. That failed our check, as it did no better between like cases than predicting no change. Against 8 measured barriers for electrons, in stacks with oxidised interfaces, HSE06 was 0.80 eV off on average (25% of their size), mostly too low. That failed our check, as it did no better between like cases than predicting no change. A defect's shift of the barrier had the measured sign in 9 of 9 cases in HSE06, as a median over sites, though 7 of those medians were under 0.1 eV. No formation energy or size of a shift was checked. Where this model's barriers differ from a real gate's, a defect inside the oxide can take another charge there, and its energy differs by about its charge times that. In r²SCAN, doubling the cell's area (at one k-point) lowered the formation energies of charged defects inside the oxide by 0.07 to 0.21 eV in HfO₂ (four cases, averaging 3.5% of their mean size) and by 0.4 to 0.5 eV in SiO₂ (three, 23%). It moved two in amorphous Al₂O₃ by −0.1 and +0.7 eV, the second of which had rebuilt the small cell's glass, and two at an interface by up to 0.06 eV. A harder search, from other random starts, agreed within 0.02 eV in 22 of 23 sampled cases, and lowered one O vacancy in a glass by 1.4 eV (23%). Both used only PET-MAD. Further starts from another learned potential lowered 5 of 50 cases by over 0.1 eV, by a median of 0.4 eV (19%) and up to 4.8, and the method says whether this case had those. No search annealed, so a lower form can still be missed, above all in a glass.", "notes": ["In LAK, r²SCAN and PBEsol the oxide's inner atoms hold a little charge at the Fermi level, in the tails of the electrode's states or in states of their own.", "The clean oxide has filled states of its own in its gap, 1.1 eV under the Fermi level in r²SCAN.", "With a free spin HSE06 makes a false magnet of this electrode (0.19 μB on its average atom), so its values here have no spin."], "conventions": "A formation energy exchanges atoms with N₂ molecules. Edges and peaks count from the Fermi level, and the near atoms' places from the defect, with z rising through the oxide from interface 1 to 2. The barrier runs from the Fermi level to the oxide's conduction edge. The bands' shift fades towards a far electrode because the two are shorted. The barrier's shift follows that of the bands back to the nearer interface, and a positive one raises the electrode's effective work function. A peak is one in the density of Kohn–Sham states on the oxide's atoms near the defect, between −5 and +2.8 eV, and isn't a charge transition level. An orbital of both spins that lay wholly on those atoms would count as two states.", "formation_energy_eV": {"HSE06": -1.52, "LAK": -1.29, "r²SCAN": -1.41, "PBEsol": -1.24}, "electron_barrier_of_the_clean_interface_eV": {"HSE06": 0.96, "LAK": 0.74, "r²SCAN": 0.75, "PBEsol": 0.64}, "shift_of_that_barrier_eV": {"HSE06": 0.37, "LAK": 0.32, "r²SCAN": 0.31, "PBEsol": 0.28}, "agreement_of_the_functionals": {"formation_energy": "the same sign in all, with a spread of 0.28 eV, or 21% of its mean size", "shift_of_the_barrier": "the same sign in all, with a spread of 0.09 eV, or 28% of its mean size"}, "relaxed_structure": {"r²SCAN": {"bonds_angstrom": {"N375": {"Ti20": 2.0, "Ti16": 2.14, "Zr343": 2.16, "Ti19": 2.29, "Zr334": 2.39}}, "new_bonds_between_host_atoms_angstrom": {"Zr333–O371": 2.17, "Zr341–O345": 2.06, "Zr342–O348": 2.71}, "broken_bonds_angstrom": {"Ti16–O345": 3.77, "Ti19–O348": 2.99, "Ti19–O371": 2.96, "Ti20–O345": 3.86, "Zr343–O345": 3.86}, "largest_move_of_a_host_atom_angstrom": {"within 5 Å": 2.27, "beyond": 0.29}, "near_atoms_angstrom": {"N375": [0.0, 0.0, 0.0], "Ti20": [1.48, 0.58, 1.22], "Ti16": [-1.59, 0.52, 1.32], "Zr343": [-0.97, 1.22, -1.49], "Ti19": [-0.09, -1.89, 1.3], "Zr334": [1.3, -1.42, -1.42], "O345": [-0.18, -2.44, -0.54], "N38": [-0.06, 1.48, 2.39], "O309": [-0.04, -0.43, -2.83], "O372": [-2.29, 1.88, 0.0], "O350": [-0.2, 2.94, -0.53], "O367": [2.15, 2.13, -0.16], "N40": [1.47, -1.17, 2.39], "O347": [3.07, -0.34, 0.04], "N37": [-1.62, -1.25, 2.42], "O368": [-3.23, -0.59, 0.2], "O321": [2.31, 0.26, -2.45]}}}, "other_minima_without_the_electronic_search": {"r²SCAN": [{"eV_higher": 0.69, "bonded_to": "three Ti and two Zr"}]}, "electrons": {"HSE06": {"oxide_edges_nearest_the_defect_in_the_clean_stack_eV": {"valence": -4.61, "conduction": 0.96}, "those_edges_as_the_layer_of_defects_shifts_them_eV": {"valence": -4.34, "conduction": 1.22}, "peaks_that_it_adds_in_that_gap": [{"eV": -3.65, "state": "filled", "states_on_the_near_atoms": 1.1, "mostly_on": ["N375", "O345"]}], "bader_electrons_gained_by_the_electrode": -1.05, "bader_charges": {"N375": -1.77, "Ti20": 1.94, "Ti16": 1.86, "Zr343": 2.65, "Ti19": 1.82, "Zr334": 2.65}, "their_changes_from_the_clean_stack": {"Ti20": 0.09, "Ti16": 0.05, "Zr343": -0.04, "Ti19": -0.03, "Zr334": -0.05}, "shift_of_the_oxide's_bands_eV_by_distance_from_that_interface": {"4 Å": 0.25, "7 Å": 0.26, "9 Å": 0.24, "12 Å": 0.18, "15 Å": 0.12}}, "LAK": {"oxide_edges_nearest_the_defect_in_the_clean_stack_eV": {"valence": -3.83, "conduction": 0.74}, "those_edges_as_the_layer_of_defects_shifts_them_eV": {"valence": -3.59, "conduction": 0.98}, "peaks_that_it_adds_in_that_gap": [{"eV": -3.05, "state": "filled", "states_on_the_near_atoms": 0.8, "mostly_on": ["N375", "O345"]}], "bader_electrons_gained_by_the_electrode": -1.03, "bader_charges": {"N375": -1.79, "Ti20": 1.94, "Ti16": 1.88, "Zr343": 2.64, "Ti19": 1.84, "Zr334": 2.63}, "their_changes_from_the_clean_stack": {"Ti20": 0.08, "Ti16": 0.05, "Zr343": -0.04, "Ti19": -0.02, "Zr334": -0.05}, "spin_on_the_near_atoms_muB": 0.0, "shift_of_the_oxide's_bands_eV_by_distance_from_that_interface": {"4 Å": 0.22, "7 Å": 0.23, "9 Å": 0.2, "12 Å": 0.14, "15 Å": 0.09}}, "r²SCAN": {"oxide_edges_nearest_the_defect_in_the_clean_stack_eV": {"valence": -3.71, "conduction": 0.75}, "those_edges_as_the_layer_of_defects_shifts_them_eV": {"valence": -3.47, "conduction": 0.98}, "peaks_that_it_adds_in_that_gap": [{"eV": -2.93, "state": "filled", "states_on_the_near_atoms": 0.7, "mostly_on": ["N375", "O345"]}], "bader_electrons_gained_by_the_electrode": -0.97, "bader_charges": {"N375": -1.74, "Ti20": 1.89, "Ti16": 1.82, "Zr343": 2.6, "Ti19": 1.78, "Zr334": 2.6}, "their_changes_from_the_clean_stack": {"Ti20": 0.08, "Ti16": 0.04, "Zr343": -0.04, "Ti19": -0.03, "Zr334": -0.05}, "spin_on_the_near_atoms_muB": 0.0, "shift_of_the_oxide's_bands_eV_by_distance_from_that_interface": {"4 Å": 0.22, "7 Å": 0.23, "9 Å": 0.2, "12 Å": 0.14, "15 Å": 0.09}}, "PBEsol": {"oxide_edges_nearest_the_defect_in_the_clean_stack_eV": {"valence": -3.24, "conduction": 0.64}, "those_edges_as_the_layer_of_defects_shifts_them_eV": {"valence": -3.03, "conduction": 0.84}, "peaks_that_it_adds_in_that_gap": [{"eV": -2.57, "state": "filled", "states_on_the_near_atoms": 1.1, "mostly_on": ["N375", "O345"]}], "bader_electrons_gained_by_the_electrode": -0.88, "bader_charges": {"N375": -1.64, "Ti20": 1.79, "Ti16": 1.73, "Zr343": 2.49, "Ti19": 1.69, "Zr334": 2.48}, "their_changes_from_the_clean_stack": {"Ti20": 0.07, "Ti16": 0.04, "Zr343": -0.04, "Ti19": -0.03, "Zr334": -0.05}, "spin_on_the_near_atoms_muB": 0.0, "shift_of_the_oxide's_bands_eV_by_distance_from_that_interface": {"4 Å": 0.19, "7 Å": 0.2, "9 Å": 0.17, "12 Å": 0.11, "15 Å": 0.06}}}, "run_times": ["survey of an interstitial's places with the learned potential PET-MAD (375 atoms): 230 s on 16 vCPUs (Intel Xeon).", "search of the defect's forms with the learned potential PET-MAD (375 atoms): 434 s on 16 vCPUs (Intel Xeon).", "relaxation with r²SCAN, 4 runs (374 to 375 atoms): 123 to 1,658 s each on 32 vCPUs (AMD EPYC, Intel Xeon).", "single point with r²SCAN, 4 runs (374 to 375 atoms): 526 to 1,462 s each on 32 vCPUs (AMD EPYC).", "relaxations with a learned potential, and not DFT (375 atoms): 15 s on one shared H100.", "single point with HSE06, 2 runs (374 atoms): 148 to 2,319 s each on one H200.", "run in the DFT code that needed a larger machine (375 atoms): 3,312 s on 60 vCPUs (Intel Xeon).", "single point with HSE06 (375 atoms): 142 s on one H100.", "single point with LAK, 2 runs (374 to 375 atoms): 1,137 to 3,648 s each on 32 vCPUs (AMD EPYC, AMD EPYC 9755).", "single point with PBEsol, 2 runs (374 to 375 atoms): 508 to 1,539 s each on 32 vCPUs (AMD EPYC, AMD EPYC 9755)."]}